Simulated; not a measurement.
{"material": "amorphous Hf₅₉Si₃₀Zr₁₁ oxide", "nominal_atomic_percent": {"Hf": 19.67, "O": 66.67, "Si": 10.0, "Zr": 3.67}, "how_its_cells_were_made": "The learned potential PET-MAD-S 1.6 cooled 6 melts of about 100 atoms (starting temperature 4300 to 4400 K) at 95 to 98 K/ps, with its pressure corrected to DFT's, to 45% of their starting temperature, and then to 300 K in a few ps. VASP, in r²SCAN+rVV10 without spin, then relaxed each glass's atoms and volume at 0 K. Springs kept the hot anions from pairing. So fast a quench leaves more disorder than a real glass has, and the composition may really crystallise or unmix.", "cell": "Number 5 of 6. One cell's values scatter about the glass's.", "atoms_in_the_cell": {"Hf": 20, "O": 68, "Si": 10, "Zr": 4}, "structure": {"method": "A learned potential's quench, last relaxed in r²SCAN+rVV10 by our DFT code.", "cubic_cell_side_angstrom": 10.805, "positions_angstrom": {"Hf": [[10.07, 3.66, 9.88], [8.66, 6.98, 9.4], [7.49, 9.54, 2.86], [0.98, 6.11, 1.22], [4.41, 2.24, 4.98], [10.68, 5.97, 6.89], [3.2, 4.1, 7.46], [5.05, 5.43, 4.4], [7.11, 0.97, 7.37], [3.73, 8.03, 10.73], [5.42, 9.28, 5.32], [6.52, 2.64, 10.13], [2.09, 8.01, 4.7], [9.57, 6.49, 3.69], [1.23, 2.66, 1.13], [10.8, 9.57, 3.06], [3.59, 0.07, 7.37], [8.42, 4.22, 1.66], [4.97, 3.21, 2.01], [1.92, 4.48, 4.42]], "O": [[1.88, 9.91, 3.65], [1.58, 7.28, 6.83], [3.13, 3.54, 1.07], [0.42, 1.42, 2.5], [6.26, 1.81, 5.63], [9.04, 2.75, 3.53], [5.76, 10.21, 3.53], [9.95, 5.33, 8.7], [5.49, 7.37, 0.3], [5.61, 10.37, 7.15], [8.11, 5.08, 3.57], [3.79, 6.04, 7.64], [0.88, 7.51, 3.02], [9.25, 2.4, 8.47], [7.28, 6.67, 7.93], [7.35, 10.2, 1.04], [8.64, 6.87, 5.69], [3.14, 6.02, 0.27], [9.1, 10.61, 7.54], [6.71, 7.72, 2.61], [0.34, 2.15, 7.01], [3.49, 0.28, 9.35], [8.58, 1.9, 6.1], [1.64, 0.1, 6.71], [3.98, 0.16, 5.19], [0.87, 4.59, 10.77], [3.67, 2.02, 7.07], [8.12, 3.89, 10.31], [9.93, 5.75, 1.88], [3.06, 6.2, 4.57], [9.1, 0.08, 3.17], [10.68, 0.88, 4.85], [7.65, 6.05, 0.7], [9.96, 3.14, 1.04], [0.71, 9.62, 9.42], [8.07, 8.82, 9.76], [7.51, 9.45, 5.32], [4.31, 1.57, 3.02], [3.59, 8.64, 6.41], [1.82, 8.08, 0.59], [0.26, 5.8, 4.85], [6.39, 2.63, 8.18], [2.05, 2.38, 4.97], [4.95, 1.63, 0.34], [5.23, 4.22, 10.7], [0.65, 2.07, 9.97], [3.27, 8.29, 8.87], [5.47, 5.5, 2.31], [4.3, 4.16, 5.82], [6.99, 0.56, 9.5], [1.46, 4.58, 6.71], [3.02, 3.87, 9.36], [3.67, 3.99, 3.53], [10.46, 7.31, 10.56], [9.8, 7.71, 7.79], [6.91, 2.88, 1.51], [6.73, 4.97, 5.87], [5.89, 7.21, 5.54], [5.93, 3.51, 3.89], [2.47, 0.95, 1.02], [9.15, 8.36, 3.21], [9.35, 0.32, 10.31], [0.05, 8.8, 5.17], [1.23, 4.44, 2.59], [3.94, 8.55, 3.88], [4.09, 9.88, 0.86], [10.65, 9.57, 1.14], [9.46, 4.21, 6.3]], "Si": [[9.64, 2.76, 6.95], [3.62, 4.52, 10.67], [7.15, 6.46, 6.34], [7.93, 10.33, 10.36], [0.45, 8.73, 10.74], [9.94, 1.44, 3.47], [1.12, 1.33, 5.8], [6.34, 6.65, 1.46], [3.74, 0.56, 0.1], [3.08, 7.47, 7.48]], "Zr": [[9.25, 9.02, 6.3], [3.72, 10.43, 2.98], [7.63, 3.39, 4.94], [10.64, 0.53, 8.89]]}}, "density": {"method": "The volume that VASP's r²SCAN+rVV10 gave after the learned potential's quench.", "known_error": "It was 4% from the measured density (root mean square) in 45 oxide glasses and dense films.", "g_per_cm3": 6.98}, "thermal_conductivity": {"method": "Calculated by the harmonic theory of Allen and Feldman, in r²SCAN+rVV10 without spin, by our plane-wave PAW DFT code. That relaxed the cell's atoms again at its volume, to 0.003 eV/Å, and found its force constants by perturbation theory, at 500 eV and Γ. They were interpolated to 4×4×4 wavevectors, with the long-ranged forces of the Born charges. A mode's diffusivity sums its couplings to the others by the heat flux, and we gave that sum's delta function a Gaussian's standard deviation of 1.2 meV, which is four spacings of the lower half of the modes. The modes have Bose–Einstein statistics, and the structure is frozen at every temperature. Anharmonicity, the long free paths of sound waves, any electrons' heat and a film's interfaces are left out.", "known_error": "It usually reads low, and it failed its check on films. For about 55 bulk oxide glasses at room temperature, it gave a median 0.8 of the measured value, and 0.65 to 1.1 for eight in ten. About a quarter of those were measured as diffusivities, which we multiplied by our own heat capacities. For 19 oxide and nitride films the median was 0.8 too, but that range was 0.5 to 1.6, and it predicted the changes between one laboratory's films no better than assuming none. In–Zn and In–Ga–Zn oxides read 0.45 to 0.75, and no oxide of Hf or Zr could be checked. Other temperatures are nearly unchecked, and the cold values can be much lower still, as Si₃N₄'s was at 100 K.", "at_300_k_w_per_m_k": 0.745, "along_x_y_and_z_at_300_k_w_per_m_k": [0.774, 0.737, 0.725], "by_temperature_w_per_m_k": {"100 K": 0.365, "150 K": 0.506, "200 K": 0.611, "250 K": 0.688, "300 K": 0.745, "400 K": 0.819, "500 K": 0.863, "600 K": 0.89}}, "dielectric_response": {"method": "Perturbation theory in r²SCAN+rVV10 by our DFT code, on a shifted 2×2×2 mesh, with the ions' part from the harmonic modes at Γ. One soft mode can dominate that part in a cell.", "known_error": "These weren't themselves checked against measurements. In 356 oxide cells both constants were a median 2% above those of a method in VASP, whose static constant erred by about 25% against measured oxides. That one was 1.6 to 1.8 times too high for five of nine films with much La or Zr, and only 0.4 to 0.6 of the four highest measured constants, those of Nb₂O₅, SrTa₂O₆, LaLuO₃ and a bismuth borate.", "electronic_dielectric_constant": 3.81, "static_dielectric_constant": 14.7, "mean_born_charges_e": {"Hf": 4.89, "O": -2.25, "Si": 3.57, "Zr": 4.95}}, "run_times": ["r²SCAN+rVV10 relaxation, perturbation theory with a field and Allen–Feldman sums in our DFT code (102 atoms): 720 s on 16 vCPUs (AMD EPYC)."]}